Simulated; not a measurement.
{"formula": "CsCuTc2O8", "space_group": "P-3", "property": "refractive index and optical absorption", "method": {"name": "r²SCAN by independent particles, moved to HSE06's gap, without excitons, local fields, phonons or spin–orbit coupling", "program": "dft", "known_error": "In our tests on 54 crystals with direct gaps over 1.2 eV, it missed the refractive index measured below the gap by 3% on average, while Abbe numbers were about a quarter too high, and absorption near the edge was often only half the measured."}, "notes": ["The onsets share the error of HSE06's gap. In our tests on nine compounds of Cu with an early transition metal, HSE06 was usually too wide, by 0.3 eV on average, and in two such oxides of Ag it was within 0.25.", "Coordinates of k are in the reciprocal axes of the conventional cell.", "The remaining notes are on the crystal's structure and ground state.", "r²SCAN binds monovalent Cu in oxides too weakly against divalent Cu and the metal, by about 0.1 eV for each Cu atom in our test against measurement. So it makes Cu₂O unstable against CuO and Cu, though the real one is stable.", "r²SCAN puts Cu's and Ag's filled d levels too high, so such a compound's gap is typically 0.8 to 1.5 eV too narrow, and can close."], "values": {"refractive_index_at_long_wavelengths": 2.36, "electronic_permittivity": 5.57, "refractive_index_at_589_nm": 3.35, "refractive_index_at_589_nm_by_polarisation": {"across c": 3.58, "along c": 2.83}, "birefringence_at_long_wavelengths": 0.236, "birefringence_at_589_nm": 0.742, "abbe_number": null, "onset_of_direct_absorption_at_1_per_μm_eV": 1.95, "onset_above_band_gap_eV": 0.11, "onset_of_direct_absorption_at_10_per_μm_eV": 2.0, "direct_absorption_at_589_nm_per_μm": 6.4, "efficiency_of_an_ideal_solar_cell_0.5_μm_thick_by_direct_absorption_percent": 20.7}, "structure": {"cell": {"a": 5.409, "c": 8.341}, "sites": [["Cs", "1a", 0, 0, 0], ["Cu", "1b", 0, 0, 0.5], ["Tc", "2d", "1/3", "2/3", 0.2899], ["O", "2d", "1/3", "2/3", 0.0837], ["O", "6g", 0.0637, 0.3375, 0.3549]], "relaxed_in": "r²SCAN", "starting_structure": "a calculated one from the Alexandria database"}, "ground_state": {"method": "r²SCAN", "program": "dft", "energy_above_hull_meV_per_atom": 9, "magnetic_order": "none"}, "notes_on_the_results": {"notes": ["Every transition is moved up by 0.80 eV, which makes the least direct gap 1.95 eV, as in HSE06. The band gap in HSE06 is 1.84 eV, and without phonons nothing is absorbed between the two.", "The transition across r²SCAN's least direct gap, at a point near k = (0.61, −0.22, 0.17), is weak: its Kane energy 2|p|²/m is 0.05 eV, as a mean over polarisations (0.07 across c and 0.00 along c). No transition at that point up to 3.0 eV higher has a mean Kane energy of 1 eV. But absorption is strong just above that gap, so the transition across the least direct gap doesn't describe the edge.", "The polarisations' onsets lie close together: their spread, from where one reaches 1 per μm to where all do, is 0.04 eV.", "Up to 9 eV, the mean ε₂, smoothed by 0.1 eV, has 5 peaks, of which the lowest in energy and the most prominent are 11 at 2.3 eV, 4.8 at 4.4 eV, 7.8 at 5.3 eV and 5.3 at 7.6 eV.", "Light of 589 nm lies above the direct gap, so the index there is the real part of a complex one, which we haven't tested and which can change fast with the wavelength. The mean index doesn't rise from 656 nm to 486, where it is 3.07 and 0.90, so it has no Abbe number.", "Sunlight (AM1.5G) offers 18.5 mA/cm² above the band gap of 1.84 eV, of which a film 500 nm thick on a mirror, with no reflection at its front, absorbs 14.7 by direct transitions. With only the radiative loss of a perfect absorber with that gap, a film's efficiency would be 20.7%."]}, "run_times": {"this_property": ["HSE06 single point with band energies (12 atoms, 81 k-points, bands at 5 k-points): 35 s on 16 vCPUs (Intel Xeon).", "r²SCAN single point with independent-particle optics (12 atoms, 81 k-points, 106 bands, k·p interpolation between the k-points): 23 s on 4 vCPUs (AMD EPYC).", "r²SCAN single point with independent-particle optics (12 atoms, 81 k-points, 1 k-point for the optics, 27 empty bands): 11 s on 4 vCPUs (AMD EPYC).", "Together these used 12 vCPU-minutes."]}}